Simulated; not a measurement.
{"formula": "NbN", "space_group": "P6_3/mmc", "property": "surface energy and work function", "of": {"face": "(1 0 -1 1)", "termination": "half a plane of N, with Nb at 0.97 Å beneath it as cut"}, "method": {"name": "r²SCAN on a slab", "program": "dft", "known_error": "In our r²SCAN tests, work functions were 0.2 eV too low on average and up to 0.7 (37 faces of 16 crystals), and five elements' mean surface energies within 21% of measurement; compounds' are untested."}, "notes": ["The surface stress is rough: in our test on one face of a metal, it went from 0.8 to 1.9 N/m with the mesh and the thickness.", "The cut leaves half of one plane on each side, and a face that ends in a whole plane can have very different values.", "The cut breaks 38.4 Nb–Nb (2.97 to 3.27 Å) and 27.4 Nb–N (2.21 Å) bonds per nm², for the two new faces together.", "The slab is bare and stoichiometric. A learned potential (PET-OMat) chose its cut and starting positions, from which r²SCAN relaxed it. A reconstruction may have been missed, and no other thickness was tried.", "The remaining notes are on the crystal's structure and ground state.", "A real form can lie above another if it is made at high pressure or temperature. DFT can also misrank two forms, as r²SCAN puts rutile above anatase, and hcp Co above bcc."], "values": {"surface_energy_J_per_m2": 2.4, "work_function_eV": 3.72, "tensile_surface_stress_averaged_over_directions_N_per_m": 3.8, "outer_atoms_move_out_from_slab_middle_A": {"N": -0.23}}, "measured": ["Measured on NbN (phase not stated): work function 3.92 eV."], "structure": {"cell": {"a": 2.97, "c": 5.58}, "sites": [["Nb", "2c", "1/3", "2/3", 0.25], ["N", "2a", 0, 0, 0]], "relaxed_in": "r²SCAN", "starting_structure": "a measured one from the Crystallography Open Database", "slab": {"atoms": 56, "thickness_A": 16.4, "surface_cell": {"a": 5.94, "b": 6.32, "gamma": 76.4}}}, "ground_state": {"method": "r²SCAN", "program": "dft", "energy_above_hull_meV_per_atom": 27, "magnetic_order": "none"}, "notes_on_the_results": {"notes": ["Another cut of this face gives 2.45 J/m², as the mean of its two sides.", "The remaining notes are on the crystal's structure and ground state.", "The crystal lies 27 meV per atom above another structure of this formula, one built by analogy with a form of TaN, in space group P-62m."]}, "run_times": {"this_property": ["The learned potential PET-OMat, screening and relaxations of candidate slabs, 3 runs (at most 112 atoms): from 25 s (1 face) to 73 s (13 faces) on 16 vCPUs, summing to 2.2 min.", "r²SCAN relaxation in a fixed cell, 4 runs (cell with vacuum): from 53 s (24 atoms, 91 k-points, 5 steps) to 6.2 min (56 atoms, 42 k-points, 6 steps) on 16 vCPUs (AMD EPYC), summing to 12 min.", "r²SCAN single point, 6 runs: from 11 s (8 atoms, 2,508 k-points) to 1.8 min (56 atoms, 90 k-points, cell with vacuum) on 16 vCPUs, summing to 4.4 min.", "r²SCAN single point, 2 runs (4 atoms): 34 s (4,940 k-points) and 47 s (4,788 k-points) on 4 vCPUs (Intel Xeon).", "Together these used 5.2 vCPU-hours.", "These runs were for 4 cuts of its faces together."]}}